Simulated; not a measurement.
{"formula": "KTiSn2Cl8", "space_group": "P2/m", "property": "effective masses", "method": {"name": "r²SCAN+U+rVV10 without spin–orbit coupling or phonons, as the bare bands' conductivity masses, averaged over each edge's carriers at 300 K", "program": "The DFT code and BoltzTraP2 26.3.1"}, "notes": ["A carrier's mass is the harmonic mean over directions.", "The distance to the next band is the least at one k-point, among the states within 0.1 eV of the edge.", "The moments are held in their order, which a real crystal may have lost at 300 K. Another order, even of nearly the same energy, can halve or double a heavy mass.", "These masses can depend strongly on the U, and with the same U two codes differed by a quarter in one of our tests. Real carriers in such a crystal may hop as small polarons, which are left out.", "The remaining notes are on the crystal's structure and ground state.", "In our tests on five chlorides and bromides, the gap in r²SCAN with a U was up to 1.5 eV too narrow.", "r²SCAN+U+rVV10 can choose the wrong magnetic order, or give one to a crystal that really has none.", "A U can give moments to a compound with one d electron that really has none, as it does the metal SrVO₃, and VO₂, whose ions really pair."], "caution": "Some of these results are doubtful; see the notes after them.", "values": {"electron_mass_mₑ": 2.4, "electron_masses_by_direction_mₑ": {"at 5° from [10−1]": 1.5, "at 3° from [101]": 3.3, "along b": 3.5}, "electron_density_of_states_mass_mₑ": 2.0, "effective_density_of_conduction_states_at_300_K_per_cm3": 7e+19, "distance_to_the_next_conduction_band_of_its_spin_eV": 0.09, "hole_mass_mₑ": 11, "hole_masses_by_direction_mₑ": {"at 6° from [101]": 4.7, "at 8° from [10−1]": 40, "along b": 40}, "hole_density_of_states_mass_mₑ": 11, "effective_density_of_valence_states_at_300_K_per_cm3": 8.7e+20, "distance_to_the_next_valence_band_of_its_spin_eV": 0.38}, "structure": {"cell": {"a": 6.3, "b": 8.26, "c": 6.564, "beta": 92.14}, "sites": [["K", "1a", 0, 0, 0], ["Ti", "1b", 0, 0.5, 0], ["Sn", "2l", 0.5, 0.2575, 0.5], ["Cl", "2m", 0.2717, 0, 0.6238], ["Cl", "2n", 0.1976, 0.5, 0.6945], ["Cl", "4o", 0.2427, 0.2897, 0.1421]], "relaxed_in": "r²SCAN+U+rVV10 (U = 1.4 eV on Ti)", "starting_structure": "a calculated one from the Alexandria database"}, "ground_state": {"method": "r²SCAN+U+rVV10", "program": "dft", "energy_above_hull_meV_per_atom": 71, "magnetic_order": "antiferromagnetic"}, "notes_on_the_results": {"notes": ["The magnetic cell is twice as large as the crystal's primitive cell. That folds the bands, so the next band can be the same one, brought from another wavevector."], "on_the_method": {"known_error": "We have no test on magnets or on bands as narrow as its holes', whose masses depend strongly on the functional and the U, and whose real carriers often hop as small polarons."}}, "run_times": {"this_property": ["r²SCAN+U+rVV10 single point with band energies, 6 runs (24 atoms, 54 k-points, spin-polarised): from 10 s (bands at 1 k-point) to 3.4 min (bands at 320 k-points) on 16 vCPUs, summing to 10 min.", "BoltzTraP2, band interpolation and Boltzmann transport (24 atoms, 8 bands, 334 irreducible k-points): 3 s on 4 vCPUs (AMD EPYC).", "Together these used 2.7 vCPU-hours."]}}